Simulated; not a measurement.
{"formula": "MgFeAlCr3O8", "space_group": "P1", "property": "band gap and magnetic moments under pressure", "method": {"name": "r²SCAN+U (U = 2.5 eV on Fe and 1 eV on Cr), from cells of slightly less and more volume with the shape and atoms relaxed, at 0 K", "program": "dft", "known_error": "In our tests of r²SCAN on nine mostly stiff crystals without moments, the gap's dE/d ln V was on average 1.0 eV from the measured one and its dE/dP 7 meV per GPa, though a soft crystal's error per GPa can be many times that, and those tests say nothing of a magnet's slopes."}, "notes": ["The remaining notes are on the crystal's structure and ground state.", "In our tests on oxides, the gap in r²SCAN with a U missed measured ones by 0.5 eV on average, and was about as often too wide as too narrow.", "r²SCAN+U can choose the wrong magnetic order, or give one to a crystal that really has none.", "With a U, an order of the d orbitals can distort a crystal far more than it really does."], "caution": "Some of these results are doubtful; see the notes after them.", "values": {"gap_slope_with_pressure_meV_per_GPa": 4.2, "gap_slope_with_log_volume_eV": -0.81, "least_direct_gap_slope_with_log_volume_eV": -0.84, "log_moment_slope_with_log_volume": 0.18, "hydrostatic_bulk_modulus_GPa": 192}, "structure": {"cell": {"a": 5.839, "b": 5.862, "c": 5.866, "alpha": 60.04, "beta": 60.52, "gamma": 89.72}, "sites": [["Mg", "1a", 0, 0, 0], ["Fe", "1a", 0.2434, 0.7534, 0.499], ["Al", "1a", 0.6239, 0.3755, 0.2494], ["Cr", "1a", 0.1236, 0.3758, 0.2487], ["Cr", "1a", 0.6241, 0.8767, 0.7475], ["Cr", "1a", 0.6258, 0.374, 0.746], ["O", "1a", 0.3842, 0.611, 0.777], ["O", "1a", 0.3951, 0.611, 0.2221], ["O", "1a", 0.3972, 0.1678, 0.2205], ["O", "1a", 0.4101, 0.1461, 0.7083], ["O", "1a", 0.8322, 0.603, 0.7901], ["O", "1a", 0.8539, 0.5895, 0.2683], ["O", "1a", 0.8551, 0.1419, 0.2699], ["O", "1a", 0.868, 0.1361, 0.7221]], "relaxed_in": "r²SCAN+U (U = 2.5 eV on Fe and 1 eV on Cr)", "starting_structure": "a calculated one from the Materials Project"}, "ground_state": {"method": "r²SCAN+U", "program": "dft", "energy_above_hull_meV_per_atom": 4, "band_gap_eV": 2.45, "magnetic_order": "antiferromagnetic"}, "notes_on_the_results": {"notes": ["With 2% less and more volume (steps of 0.02 in ln V), and the shape and atoms relaxed, in the same magnetic order, the pressure changes by +4.01 and −3.69 GPa, which is a bulk modulus of 192 GPa. Each 1% of volume changes a by 0.34%, b by 0.36% and c by 0.33%, and the angles too.", "The r²SCAN+U gap changes by +17 meV when squeezed and by −15 meV when stretched, so dE/d ln V is −0.81 eV and dE/dP is 4.2 meV per GPa.", "The least direct gap changes by +18 meV when squeezed and by −16 meV when stretched, so its dE/d ln V is −0.84 eV and its dE/dP is 4.4 meV per GPa.", "The integral of the spin density's size, which is 0.93 μB per atom, changes by −0.37% when squeezed and by +0.37% when stretched, so d ln m/d ln V is 0.18.", "A slope of under 1 eV in the volume is within the method's error, so even its sign is unsure.", "The remaining notes are on the crystal's structure and ground state.", "The crystal's structure is within 0.1 Å of space group R3m.", "The crystal's relaxation began in space group R3m with 14 atoms in the primitive cell, and didn't keep that symmetry.", "In rougher runs, whose k-points may differ, another magnetic order lies only 1.9 meV per Fe or Cr atom above the one that is given, and has a gap in r²SCAN+U that is about 0.3 eV narrower."]}, "run_times": {"this_property": ["r²SCAN+U relaxation in a fixed cell, 9 runs (28 atoms, 168 k-points, spin-polarised): from 68 s (1 step) to 3.0 min (4 steps) on 16 vCPUs (AMD EPYC), summing to 20 min.", "r²SCAN+U single point with band energies, 3 runs (28 atoms, 168 k-points, bands at 96 k-points, spin-polarised): 64 s to 1.9 min each on 16 vCPUs (AMD EPYC), summing to 4.3 min.", "Together these used 6.4 vCPU-hours."]}}